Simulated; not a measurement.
{"formula": "In3AlAs4", "space_group": "P-43m", "property": "a dopant's or impurity's charge states, levels and formation energy", "of": {"defect": "Ta on In's site"}, "series": ["Guests on In's site in In3AlAs4 (P-43m)", "Ta on In's site in different crystals"], "results": {"r²SCAN+rVV10": {"method": {"name": "r²SCAN+rVV10 supercell at one k-point, searched from several starting structures in PBEsol, corrected for its size, and set against HSE06's band edges, with the energies of the states that are stable or nearly so from a larger supercell of 96 atoms at four k-points", "program": "VASP 6.6.1 for the supercells and the alignment of the band edges, and our DFT code for the host's permittivities, gap in HSE06 and competing phases, with our own scripts for the search, the relaxations and the size correction", "known_error": "As it's run here, against 33 measured levels of 4d and 5d metals on a site (21 in Si or Ge), this method was 0.18 eV off on average, or 14% of the gap (35% at worst), and mostly too high, where guessing mid-gap is 26% off. Any that it didn't find in the gap (5) count as at its edge. That passed our mark. The tests of the method as it's run here weren't blind: the calculation, and our rules for which values count, were refined after results on those cases had been seen, though nothing was fitted to them. Formation energies were checked only for 8 interstitial 3d metals in Si, and were 0.43 eV (16%) from measured ones on average, and mostly too low.", "formation_energies": "They are VASP's, all raised by 0.02 eV, which is our DFT code's difference from it on single points at a charge of +1, each with its own elements. That is because VASP's PAW files here are lighter."}, "values": {"host_band_gap_in_HSE06_eV": 1.04, "stable_charges": [2, 1, 0], "transition_levels": [{"charges": "+2/+1", "above_valence_band_eV": 0.39, "below_conduction_band_eV": 0.65}, {"charges": "+1/0", "above_valence_band_eV": 0.86, "below_conduction_band_eV": 0.18}], "formation_energy_with_fermi_level_at_valence_band_top_eV": {"+2": 1.41, "+1": 1.8, "0": 2.66}, "formation_energy_with_fermi_level_in_mid_gap_eV": 2.32, "growth_for_these_energies": {"favours_the_defect": "most", "chemical_potentials_from_elements_at_0_K_eV": {"Ta": -0.6, "In": 0.0}, "in_equilibrium_with": ["the phases into which the crystal would decompose, in its place", "solid InAs from the Materials Project", "solid TaAs from the Materials Project"]}, "unpaired_electrons": {"+2": 0, "+1": 1, "0": 2}, "capture_of_a_carrier": {"check_of_the_relaxation_energy": {"method": "r²SCAN+rVV10 in VASP, on its own structures, corrected for each cell's size", "in_the_first_supercell_at_one_k_point_eV": 0.09, "in_96_atoms_with_four_k_points_eV": 0.12}, "charge_before": 2, "captures": "electron", "zero_phonon_line_eV": 0.65, "relaxation_energy_eV": 0.09, "mean_phonon_energy_meV": null, "huang_rhys_factor": null, "classical_barrier_to_nonradiative_capture_eV": null, "emission_peak_if_radiative_eV": 0.55, "emission_width_at_300_K_eV": 0.16}}, "bader_charges": {"method": "Bader's partition of r²SCAN+rVV10's density in our DFT code, on VASP's structures and spins, in units of e. They are usually much smaller than formal charges.", "by_the_cell's_charge": {"+2": {"guest": 1.59, "atom_that_it_replaces": 0.84, "nearest_neighbours": [{"element": "As", "count": 4, "mean_charge": -1.17, "in_the_perfect_crystal": -1.15}]}, "+1": {"guest": 1.46, "atom_that_it_replaces": 0.84, "nearest_neighbours": [{"element": "As", "count": 4, "mean_charge": -1.22, "in_the_perfect_crystal": -1.15}]}, "0": {"guest": 1.29, "atom_that_it_replaces": 0.84, "nearest_neighbours": [{"element": "As", "count": 4, "mean_charge": -1.24, "in_the_perfect_crystal": -1.15}]}}}, "second_code": {"method": "Our DFT code repeated the stable states in r²SCAN+rVV10 as single points on VASP's structures and spins, with its own PAW files and its own energies of the elements. It then searched each for a lower electronic state, with the spin free and the atoms held. The structures, the band edges, any change in a larger supercell and any hydrogen-like estimate are taken from the first calculation, so those aren't checked.", "levels_above_valence_band": {"(+2/+1)": {"VASP_eV": 0.39, "dft_eV": 0.39, "difference_as_percent_of_the_gap": -0.2}, "(+1/0)": {"VASP_eV": 0.86, "dft_eV": 0.86, "difference_as_percent_of_the_gap": -0.4}}, "formation_energy_from_the_elements_in_mid_gap": {"VASP_eV": 1.7, "dft_eV": 1.72, "difference_as_percent": 1.4}, "search_by_charge": {"+2": "It found no state more than 0.05 eV lower.", "+1": "It found no state more than 0.05 eV lower.", "0": "It found no state more than 0.05 eV lower."}}, "g0w0": {"method": "Our DFT code ran G₀W₀ from r²SCAN, without spin–orbit coupling, on the host's own cell, with a k-mesh of 3×3×3, and on the defect's closed shells, with the supercell's 48 sites and one k-point. A closed shell's quasiparticle gives the level with the atoms held, and our own code corrects that for the cell's size, taking its charge as a point. VASP's energy of the relaxation that follows is added where an electron leaves, and subtracted where one arrives. A level that takes several electrons at once is the mean of its steps. These levels weren't converged in the cell's size or checked against measurements, and a d or f level can depend strongly on the functional from which G₀W₀ starts.", "host's_gap_eV": 1.07, "levels": {"(+2/+1)": {"r²SCAN+rVV10's_level_as_percent_of_HSE06's_gap": 37, "G₀W₀'s_level_above_its_valence_band_eV": 0.56, "as_percent_of_its_gap": 52, "steps": [{"from_charge": 2, "to_charge": 1, "G₀W₀'s_level_with_the_atoms_held_eV": 0.63, "r²SCAN+rVV10's_relaxation_energy_eV": 0.1, "change_in_a_larger_supercell_eV": 0.02}]}}}}, "HSE06": {"method": {"name": "HSE06 supercell at one k-point, with the atoms relaxed from where r²SCAN+rVV10 left them after a search in PBEsol, and corrected for its size, with r²SCAN+rVV10's changes of energy in a larger supercell of 96 atoms at four k-points", "program": "Our DFT code, after the semilocal runs in VASP 6.6.1, with our own scripts for the search, the relaxations and the size correction", "known_error": "As it's run here, against 33 measured levels of 4d and 5d metals on a site (21 in Si or Ge), this method was 0.12 eV off on average, or 10% of the gap (32% at worst), and mostly too high, where guessing mid-gap is 26% off. Any that it didn't find in the gap (6) count as at its edge. That passed our mark. The tests of the method as it's run here weren't blind: the calculation, and our rules for which values count, were refined after results on those cases had been seen, though nothing was fitted to them."}, "values": {"host_band_gap_eV": 1.04, "stable_charges": [2, 1, 0], "transition_levels": [{"charges": "+2/+1", "above_valence_band_eV": 0.31, "below_conduction_band_eV": 0.72}, {"charges": "+1/0", "above_valence_band_eV": 0.85, "below_conduction_band_eV": 0.19}]}}, "DD-RSH-CAM": {"method": {"name": "DD-RSH-CAM supercell at one k-point, with the atoms relaxed from where r²SCAN+rVV10 left them after a search in PBEsol, and corrected for its size, with r²SCAN+rVV10's changes of energy in a larger supercell of 96 atoms at four k-points", "program": "Our DFT code, after the semilocal runs in VASP 6.6.1, with our own scripts for the search, the relaxations and the size correction", "known_error": "As it's run here, against 31 measured levels of 4d and 5d metals on a site (21 in Si or Ge), this method was 0.17 eV off on average, or 13% of the gap (32% at worst), and mostly too high, where guessing mid-gap is 25% off. Any that it didn't find in the gap (6) count as at its edge. That passed our mark. It gave no value for 2 more. The tests of the method as it's run here weren't blind: the calculation, and our rules for which values count, were refined after results on those cases had been seen, though nothing was fitted to them."}, "values": {"host_band_gap_eV": 1.15, "stable_charges": [2, 1, 0], "transition_levels": [{"charges": "+2/+1", "above_valence_band_eV": 0.31, "below_conduction_band_eV": 0.84}, {"charges": "+1/0", "above_valence_band_eV": 0.85, "below_conduction_band_eV": 0.31}], "capture_of_a_carrier": {"check_of_the_relaxation_energy": {"method": "r²SCAN+rVV10 in VASP, on its own structures, corrected for each cell's size", "in_the_first_supercell_at_one_k_point_eV": 0.09, "in_96_atoms_with_four_k_points_eV": 0.12}, "charge_before": 2, "captures": "electron", "zero_phonon_line_eV": 0.84, "relaxation_energy_eV": 0.11, "mean_phonon_energy_meV": 30, "huang_rhys_factor": 3.8, "classical_barrier_to_nonradiative_capture_eV": 1.16, "emission_peak_if_radiative_eV": 0.73, "emission_width_at_300_K_eV": 0.19}}}}, "formation_energy_from_the_elements_in_mid_gap": {"about": "The guest comes from its element at 0 K, and any atom that it replaces returns to its own, so no compound limits their chemical potentials. The Fermi level is in the middle of HSE06's gap, and each method has its own lowest charge there. The elements have r²SCAN's structures and magnetic orders in each method, but for weak moments and moves worth under 0.05 eV, and any change that r²SCAN found in a larger supercell is added in each. Unless it's noted otherwise, the r²SCAN and rev-vdW-DF2 values are VASP's, shifted by our DFT code's difference from it on single points in r²SCAN. The HSE06 value comes from the same code and supercells as its levels, with no dispersion forces. The rev-vdW-DF2 value comes from single points in VASP on r²SCAN's structures and spins, at each charge within 0.5 eV of the lowest in r²SCAN. HSE06's and rev-vdW-DF2's formation energies haven't been checked against measurements. The charge in mid-gap is +1 in r²SCAN+rVV10, +1 in HSE06, +2 in rev-vdW-DF2. HSE06's value rests on elemental Ta, and a hybrid is poorly suited to a metal with partly filled d bands.", "r²SCAN+rVV10": {"program": "VASP, shifted towards our DFT code", "charge": 1, "energy_eV": 1.72}, "HSE06": {"program": "our DFT code", "charge": 1, "energy_eV": 1.63, "by_charge_with_fermi_level_at_valence_band_top_eV": {"+2": 0.8, "+1": 1.11, "0": 1.96}}, "rev-vdW-DF2": {"program": "VASP, shifted towards our DFT code", "charge": 2, "energy_eV": 1.67}, "agreement": {"on_the_sign": "they agree", "spread_eV": 0.09, "spread_as_percent_of_the_mean_size": 5}}, "explaining_quantities": {"about": "These are for the first supercell, and the charges that came out stable, except those whose energy is only an estimate. Each functional relaxes from the last one's structure, and stops once it's predicted to gain under 8 meV more (16 in r²SCAN, after its first step), so distances may be a few hundredths of an Å off its own minimum, or still the last one's. One k-point can split bonds that should be equal, by as much as 6% for a soft centre in a narrow gap, and so a splitting of that size doesn't show a real distortion. A guest's move off its site may be false too. Orbitals are Kohn–Sham ones at the supercell's one k-point, which misses the band edges, and count from that functional's own valence-band top with no correction for the cell's charge, so they aren't transition levels. The nearest atoms needn't all be bonded.", "host_band_edges_on_r²SCAN+rVV10's_structure_with_the_mean_potentials_aligned": {"r²SCAN+rVV10": {"valence_band_top_eV": 0.0, "conduction_band_bottom_eV": 0.74}, "HSE06": {"valence_band_top_eV": -0.17, "conduction_band_bottom_eV": 0.87}}, "host_static_permittivity_in_r²SCAN_principal_values": [13.6, 13.6, 13.6], "r²SCAN+rVV10": {"moments_and_shares": "within VASP's atomic spheres", "nearest_atoms_of_the_replaced_atom_Å": {"As": [2.62, 2.62, 2.62, 2.63]}, "by_charge": {"+2": {"nearest_atoms_Å": {"As": [2.5, 2.5, 2.5, 2.5]}, "guest_off_its_site_Å": 0.02, "largest_move_of_a_host_atom_Å": 0.14, "the_cell's_moment_μB": 0, "highest_filled_orbital": {"eV": -0.57, "percent_on_the_guest": 1}, "lowest_empty_orbital": {"eV": 0.67, "percent_on_the_guest": 71}}, "+1": {"nearest_atoms_Å": {"As": [2.53, 2.53, 2.53, 2.53]}, "guest_off_its_site_Å": 0.01, "largest_move_of_a_host_atom_Å": 0.12, "the_cell's_moment_μB": 1, "moment_on_the_guest_μB": 0.66, "highest_filled_orbital": {"eV": 0.35, "percent_on_the_guest": 70}, "lowest_empty_orbital": {"eV": 0.92, "percent_on_the_guest": 62}}, "0": {"nearest_atoms_Å": {"As": [2.55, 2.55, 2.55, 2.55]}, "guest_off_its_site_Å": 0.0, "largest_move_of_a_host_atom_Å": 0.08, "the_cell's_moment_μB": 2, "moment_on_the_guest_μB": 1.18, "highest_filled_orbital": {"eV": 0.77, "percent_on_the_guest": 62}, "lowest_empty_orbital": {"eV": 1.75, "percent_on_the_guest": 39}}}}, "HSE06": {"moments_and_shares": "Hirshfeld's and Voronoi's, in our DFT code", "nearest_atoms_of_the_replaced_atom_Å": {"As": [2.62, 2.62, 2.62, 2.63]}, "by_charge": {"+2": {"no_atom_moved_in_this_functional": true, "nearest_atoms_Å": {"As": [2.5, 2.5, 2.5, 2.5]}, "guest_off_its_site_Å": 0.02, "largest_move_of_a_host_atom_Å": 0.14, "the_cell's_moment_μB": 0, "highest_filled_orbital": {"eV": -0.61, "percent_on_the_guest": 0}, "lowest_empty_orbital": {"eV": 1.06, "percent_on_the_guest": 54}}, "+1": {"nearest_atoms_Å": {"As": [2.53, 2.53, 2.53, 2.53]}, "guest_off_its_site_Å": 0.01, "largest_move_of_a_host_atom_Å": 0.11, "the_cell's_moment_μB": 1, "moment_on_the_guest_μB": 0.8, "highest_filled_orbital": {"eV": 0.16, "percent_on_the_guest": 52}, "lowest_empty_orbital": {"eV": 1.34, "percent_on_the_guest": 48}}, "0": {"no_atom_moved_in_this_functional": true, "nearest_atoms_Å": {"As": [2.55, 2.55, 2.55, 2.55]}, "guest_off_its_site_Å": 0.0, "largest_move_of_a_host_atom_Å": 0.08, "the_cell's_moment_μB": 2, "moment_on_the_guest_μB": 1.44, "highest_filled_orbital": {"eV": 0.7, "percent_on_the_guest": 47}, "lowest_empty_orbital": {"eV": 2.11, "percent_on_the_guest": 26}}}}, "DD-RSH-CAM": {"moments_and_shares": "Hirshfeld's and Voronoi's, in our DFT code", "nearest_atoms_of_the_replaced_atom_Å": {"As": [2.62, 2.62, 2.62, 2.63]}, "by_charge": {"+2": {"nearest_atoms_Å": {"As": [2.49, 2.49, 2.49, 2.49]}, "guest_off_its_site_Å": 0.02, "largest_move_of_a_host_atom_Å": 0.16, "the_cell's_moment_μB": 0, "highest_filled_orbital": {"eV": -0.6, "percent_on_the_guest": 0}, "lowest_empty_orbital": {"eV": 1.12, "percent_on_the_guest": 52}}, "+1": {"no_atom_moved_in_this_functional": true, "nearest_atoms_Å": {"As": [2.53, 2.53, 2.53, 2.53]}, "guest_off_its_site_Å": 0.01, "largest_move_of_a_host_atom_Å": 0.12, "the_cell's_moment_μB": 1, "moment_on_the_guest_μB": 0.81, "highest_filled_orbital": {"eV": 0.1, "percent_on_the_guest": 51}, "lowest_empty_orbital": {"eV": 1.39, "percent_on_the_guest": 46}}, "0": {"no_atom_moved_in_this_functional": true, "nearest_atoms_Å": {"As": [2.55, 2.55, 2.55, 2.55]}, "guest_off_its_site_Å": 0.0, "largest_move_of_a_host_atom_Å": 0.08, "the_cell's_moment_μB": 2, "moment_on_the_guest_μB": 1.46, "highest_filled_orbital": {"eV": 0.63, "percent_on_the_guest": 46}, "lowest_empty_orbital": {"eV": 2.17, "percent_on_the_guest": 26}}}}}, "structure": {"host": {"relaxed_in": "r²SCAN+rVV10", "relaxed_by": "our DFT code", "cell": {"a": 5.973}, "sites": [["In", "3c", 0, 0.5, 0.5], ["Al", "1a", 0, 0, 0], ["As", "4e", 0.2392, 0.2392, 0.2392]], "starting_structure": "an ordered model of a disordered alloy, made by putting other elements into a structure from the Materials Project or the Crystallography Open Database and relaxing it with the learned potential PET-OMat"}, "defect_in_r²SCAN+rVV10": {"supercell_vectors_Å": [[-5.973, -5.973, 5.973], [-5.973, 5.973, 5.973], [-5.973, 0.0, -11.945]], "the_16_nearest_atoms_from_the_guest_by_charge_Å": {"+2": [["As", -1.35, -1.49, 1.48], ["As", 1.35, -1.48, -1.49], ["As", -1.35, 1.47, -1.5], ["As", 1.36, 1.48, 1.49], ["Al", 0.05, -2.99, 2.98], ["In", -3.01, 2.97, 0.03], ["Al", -0.03, 2.99, 3.0], ["Al", -0.05, -2.99, -3.0], ["In", 3.02, 2.97, -0.04], ["Al", 0.04, 2.98, -3.01], ["In", -2.99, -3.01, -0.06], ["In", 3.0, -3.0, 0.05], ["In", 3.02, -0.06, 2.99], ["In", -3.01, 0.03, 3.01], ["In", -3.01, -0.06, -3.01], ["In", 3.01, 0.03, -3.02]], "+1": [["As", 1.34, -1.52, -1.51], ["As", 1.34, 1.51, 1.51], ["As", -1.34, 1.51, -1.52], ["As", -1.34, -1.53, 1.5], ["In", -2.99, 2.96, 0.01], ["In", 3.0, 2.96, -0.02], ["In", -2.98, 0.01, 2.99], ["In", 2.99, -0.03, 2.97], ["In", -2.97, -3.0, -0.03], ["In", -2.98, -0.03, -2.99], ["In", 2.98, -2.99, 0.02], ["In", 2.98, 0.01, -3.0], ["Al", 0.04, -3.0, 2.99], ["Al", -0.03, -3.0, -3.0], ["Al", -0.02, 3.0, 3.0], ["Al", 0.03, 3.0, -3.01]], "0": [["As", 1.36, 1.52, 1.52], ["As", -1.36, 1.52, -1.53], ["As", 1.37, -1.52, -1.52], ["As", -1.37, -1.52, 1.52], ["In", -2.97, 2.97, -0.01], ["In", 2.98, 2.97, 0.0], ["In", 2.98, 0.0, 2.97], ["In", 2.97, -2.98, 0.0], ["In", -2.97, -2.98, 0.0], ["In", -2.97, 0.0, -2.98], ["In", -2.97, 0.0, 2.99], ["In", 2.97, 0.0, -2.99], ["Al", -0.01, -2.99, -2.99], ["Al", 0.01, -2.99, 2.99], ["Al", -0.01, 3.0, 2.99], ["Al", 0.01, 2.99, -2.99]]}}}, "notes": {"on all the methods": ["Charges from +2 to −4 were calculated, in a supercell of 48 atoms whose images lie 10.3 Å apart. There, at one mean-value k-point, away from Γ, VASP relaxed 49 defect structures with PBEsol, and then, with r²SCAN+rVV10, the best at each charge that the defect held. A relaxation stops, often at its first step in the second functional, once it is predicted to gain under 4 meV more in the first or 8 meV in the second (16 after its first step), and that gain is counted. One that runs out of steps may have up to 50 meV left. The size correction (after Kumagai and Oba) uses a static permittivity of 13.6. Of the structures in PBEsol, 12 began from random distortions, at charges of +2, +1 and 0. Where PBEsol left other forms near the best there, the lowest few were relaxed in r²SCAN+rVV10 too. Last, one in PBEsol began from the best structure of a nearby charge. That stage found no clearly lower state that is counted.", "Only the nearest neighbours are listed, so longer bonds may be left out.", "Every value leaves out spin–orbit coupling, which in r²SCAN+rVV10 narrows the host's gap by 0.10 eV (14%). It is strong in the 5d shell of Ta, so any level or spin that involves that shell is less sure.", "The host was relaxed with its symmetry kept. On a coarser k-mesh that both codes took, VASP's gap with the supercell's PAW files differs from our DFT code's in HSE06 by −0.013 eV (−1.3%), and in DD-RSH-CAM by −0.074 eV (−6.4%). The conduction-band bottom is set by our DFT code's gap, so depths below it from VASP's cells would change by as much against VASP's own.", "DD-RSH-CAM's share of exact exchange comes from the electronic permittivity in r²SCAN, and wasn't made self-consistent. Fitted to the screening in the random-phase approximation on r²SCAN's bands, its inverse range is 1.17 Å⁻¹.", "The search can still miss a lower structure. In 91 settled defects of a random sample, twelve further random starting structures at each charge that they held lowered the least energy at some Fermi level by over 0.1 eV in 11, in r²SCAN's first supercell. The median of those falls was 0.4 eV (17% of the gap), and the largest 1.9 eV. Counting unstable charges too, 27 of 424 states fell by over 0.1 eV. This record's values include no such further random structures.", "To scale any error here, 0.1 eV is 9.6% of this crystal's gap in HSE06. The tests and other runs of ours that the methods' notes cite mostly used earlier builds of the programs."], "on r²SCAN+rVV10": ["Aligned by the mean electrostatic potential, HSE06's valence-band top lies 0.17 eV below r²SCAN+rVV10's, and its conduction-band bottom 0.13 eV above r²SCAN+rVV10's, whose gap is 0.74 eV with the supercell's settings. Unless it is said below, a deep level stays put while those edges move, so its depth changes by that edge's shift.", "With r²SCAN+rVV10, VASP also relaxed the states that are stable or nearly so in a larger supercell, of 96 atoms whose images lie 14.6 Å apart, and corrected them likewise. That changed their energies by −0.11 eV at +2, −0.08 eV at +1, −0.06 eV at +1 with the electron trapped and −0.13 eV at 0. In that cell they and the perfect crystal were last relaxed with four k-points in place of one, which by itself changed their energies by up to 0.05 eV, except that a state with a trapped or a widely spread carrier kept one, and takes that change from a state without it. The results include those changes, while the structures and the relaxation that follows a capture are the first cell's. Any other charge takes the change of the nearest one that was repeated without a trapped carrier. Counting from the valence-band top, the first cell alone gave (+2/+1) at 0.36 eV; (+1/0) at 0.90 eV.", "At a charge of +2, it has 4 As at 2.50 Å, where In had 4 As at 2.63 Å. At a charge of +1, with one unpaired electron and 82% of the atoms' spin on one Ta, it has 4 As at 2.53 Å, where In had 4 As at 2.63 Å. At a charge of 0, with two unpaired electrons and 78% of the atoms' spin on one Ta, it has 4 As at 2.55 Å, where In had 4 As at 2.63 Å.", "These energies put the crystal 8 meV per atom above its competing phases of other formulas, which is within the functional's error, so it is taken as level with them, which narrows the chemical potentials' range or fixes them.", "At a charge of +2 the defect can capture an electron from the conduction-band bottom, which frees 0.65 eV. The atoms then move, by 1.6 amu^½ Å in mass-weighted distance, and give 0.09 eV to phonons, so the emission peaks at 0.55 eV. They relax too little within the cell for the phonons' energy to be told from noise, but by a classical estimate the band is 0.16 eV wide at half its height at 300 K. As it came, that energy is 28 meV, for a Huang–Rhys factor of 3.3, which is only for information. The two states' parabolas cross 0.81 eV up, which is the classical barrier to capture without light. Any error in HSE06's gap passes into these energies. This isn't the light of a transition within Ta's own d or f shells, which wasn't calculated. With so little relaxation the barrier can't be told from noise either. In our tests of an earlier version of this method in GaN, emission peaks were 0.15 to 0.9 eV too low, or 4 to 26% of its gap.", "Where Ta has a partly filled d or f shell, its levels are less sure, since r²SCAN misplaces such a shell.", "With the Fermi level at the valence-band top, the formation energy is 4.74 eV at a charge of −1, 6.75 eV at −2, 8.94 eV at −3 and 11.46 eV at −4. By these runs those charges are never stable, and in a larger cell the defect may not keep them.", "The chemical potentials rest on energies at 0 K in r²SCAN+rVV10, by our DFT code, of the elements, the host and any competing phases, each relaxed within its symmetry and searched for lower magnetic states in small cells. Those phases were picked from lists of known and predicted crystals by earlier calculations and learned potentials' estimates, so one may have been missed. Unmeasured cells that seem to be only the host with a little of the guest weren't counted.", "The formation energy depends only on the difference between the two chemical potentials, and other pairs may give the same."], "on HSE06": ["Our DFT code then relaxed the perfect cell and eight of the defect's structures in HSE06, on the same lattice but without dispersion forces. The perfect cell's atoms hardly moved. The valence-band top and the gap of 1.04 eV are HSE06's by our DFT code for the crystal's own cell, whose atoms were relaxed likewise, but on a k-mesh and with its symmetry kept. That hardly changed the gap.", "At each structure's end our DFT code searched for a lower electronic state, with the net spin free. The atoms were held in that search, so it can miss a state that is lower only once they have moved. For the states that count it found none more than 0.03 eV lower.", "With r²SCAN+rVV10, VASP also relaxed the states that are stable or nearly so in a larger supercell, of 96 atoms whose images lie 14.6 Å apart, and corrected them likewise. That changed their energies by −0.11 eV at +2, −0.08 eV at +1 and −0.13 eV at 0. In that cell they and the perfect crystal were last relaxed with four k-points in place of one, which by itself changed their energies by up to 0.05 eV, except that a state with a trapped or a widely spread carrier kept one, and takes that change from a state without it. HSE06 wasn't run in that cell, and its energies at those charges are given the same changes. Any other charge takes the change of the nearest one that was repeated without a trapped carrier. Where its own electron is spread and not trapped, that state takes the change of the one without it.", "As the Fermi level rises through the gap, the defect's charge goes from +2 to +1, then 0. (+2/+1) lies 0.31 eV above the valence-band top and 0.72 eV below the conduction-band bottom. (+1/0) lies 0.85 eV above the valence-band top and 0.19 eV below the conduction-band bottom. No negative state was found to be stable in the gap.", "Counting from the valence-band top, the study from r²SCAN+rVV10's energies, in the same gap, has (+2/+1) at 0.39 eV; (+1/0) at 0.86 eV.", "At a charge of +2, it has 4 As at 2.50 Å, where In had 4 As at 2.63 Å. At a charge of +1, with one unpaired electron and 80% of the atoms' spin on one Ta, it has 4 As at 2.53 Å, where In had 4 As at 2.63 Å. At a charge of 0, with two unpaired electrons and 72% of the atoms' spin on one Ta, it has 4 As at 2.55 Å, where In had 4 As at 2.63 Å.", "The defect's own relaxation in HSE06 gained 0.00 eV at +2, 0.01 eV at +1, 0.00 eV at 0, 0.01 eV at −1, 0.02 eV at −2, 0.02 eV at −3 and 0.04 eV at −4.", "At a charge of +2 the defect can capture an electron from the conduction-band bottom, which frees 0.72 eV. The atoms then move, by 1.5 amu^½ Å in mass-weighted distance, and give 0.10 eV to phonons, so the emission peaks at 0.62 eV. By the forces that set off that motion, the phonons' mean energy is 30 meV, and so the Huang–Rhys factor is 3.4. That makes the band 0.13 eV wide at half its height in the cold, and 0.18 eV at 300 K. The two states' parabolas cross 0.97 eV up, which is the classical barrier to capture without light. Any error in HSE06's gap passes into these energies. Stiff modes rule the phonons' mean energy, so the Huang–Rhys factor is a lower bound. This isn't the light of a transition within Ta's own d or f shells, which wasn't calculated. This hybrid's light, as it's calculated here, wasn't checked against measurement.", "Where Ta has a partly filled d or f shell, its levels are less sure, since its starting structures and spins come from semilocal functionals, and a hybrid too can misplace such a shell."], "on DD-RSH-CAM": ["Our DFT code then relaxed the perfect cell and eight of the defect's structures in DD-RSH-CAM, on the same lattice but without dispersion forces. The perfect cell's atoms hardly moved. The valence-band top and the gap of 1.15 eV are DD-RSH-CAM's by our DFT code for the crystal's own cell, whose atoms were relaxed likewise, but on a k-mesh and with its symmetry kept. That hardly changed the gap. DD-RSH-CAM's share of exact exchange falls from 100% at short range to 9% at long range, which is the inverse of the crystal's electronic permittivity, and is half way between at 0.4 Å.", "At each structure's end our DFT code searched for a lower electronic state, with the net spin free. The atoms were held in that search, so it can miss a state that is lower only once they have moved. For the states that count it found none more than 0.03 eV lower.", "With r²SCAN+rVV10, VASP also relaxed the states that are stable or nearly so in a larger supercell, of 96 atoms whose images lie 14.6 Å apart, and corrected them likewise. That changed their energies by −0.11 eV at +2, −0.08 eV at +1 and −0.13 eV at 0. In that cell they and the perfect crystal were last relaxed with four k-points in place of one, which by itself changed their energies by up to 0.05 eV, except that a state with a trapped or a widely spread carrier kept one, and takes that change from a state without it. DD-RSH-CAM wasn't run in that cell, and its energies at those charges are given the same changes. Any other charge takes the change of the nearest one that was repeated without a trapped carrier. Where its own electron is spread and not trapped, that state takes the change of the one without it.", "As the Fermi level rises through the gap, the defect's charge goes from +2 to +1, then 0. (+2/+1) lies 0.31 eV above the valence-band top and 0.84 eV below the conduction-band bottom. (+1/0) lies 0.85 eV above the valence-band top and 0.31 eV below the conduction-band bottom. No negative state was found to be stable in the gap.", "Counting from the valence-band top, the study from r²SCAN+rVV10's energies, in HSE06's gap of 1.0 eV, has (+2/+1) at 0.39 eV; (+1/0) at 0.86 eV. That puts (+2/+1) 0.65 eV and (+1/0) 0.18 eV below HSE06's conduction-band bottom.", "At a charge of +2, it has 4 As at 2.49 Å, where In had 4 As at 2.63 Å. At a charge of +1, with one unpaired electron and 81% of the atoms' spin on one Ta, it has 4 As at 2.53 Å, where In had 4 As at 2.63 Å. At a charge of 0, with two unpaired electrons and 73% of the atoms' spin on one Ta, it has 4 As at 2.55 Å, where In had 4 As at 2.63 Å.", "The defect's own relaxation in DD-RSH-CAM gained 0.00 eV at +2, 0.00 eV at +1, 0.00 eV at 0, 0.01 eV at −1, 0.01 eV at −2, 0.02 eV at −3 and 0.02 eV at −4.", "At a charge of +2 the defect can capture an electron from the conduction-band bottom, which frees 0.84 eV. The atoms then move, by 1.6 amu^½ Å in mass-weighted distance, and give 0.11 eV to phonons, so the emission peaks at 0.73 eV. Of that relaxation, 0.02 eV is the correction for the cell's size, mostly for the ions' polarisation beyond it. The motion and its forces are only those within the cell. By the forces that set off that motion, the phonons' mean energy is 30 meV, and so the Huang–Rhys factor is 3.8. That makes the band 0.14 eV wide at half its height in the cold, and 0.19 eV at 300 K. The two states' parabolas cross 1.2 eV up, which is the classical barrier to capture without light. Any error in DD-RSH-CAM's gap passes into these energies. Stiff modes rule the phonons' mean energy, so the Huang–Rhys factor is a lower bound. This isn't the light of a transition within Ta's own d or f shells, which wasn't calculated. This hybrid's light, as it's calculated here, wasn't checked against measurement.", "Where Ta has a partly filled d or f shell, its levels are less sure, since its starting structures and spins come from semilocal functionals, and a hybrid too can misplace such a shell."]}, "run_times": ["HSE06 single point, with a search for lower states, in our DFT code, 2 runs (48 atoms): 138 to 969 s each on 8 vCPUs (AMD EPYC, Intel Xeon).", "HSE06 relaxation, with a search for lower states, in our DFT code, 9 runs (48 atoms): 60 to 1,858 s each on 8 vCPUs (AMD EPYC, Intel Xeon).", "HSE06 band edges of the host in our DFT code (8 atoms): 7 s on 16 vCPUs (AMD EPYC).", "HSE06 relaxation of the host's own cell in our DFT code (8 atoms): 22 s on 8 vCPUs (Intel Xeon).", "HSE06 band edges of the host in our DFT code (8 atoms): 18 s on 8 vCPUs (AMD EPYC).", "DD-RSH-CAM single point, with a search for lower states, in our DFT code, 2 runs (48 atoms): 179 to 595 s each on 8 vCPUs (AMD EPYC, Intel Xeon).", "DD-RSH-CAM relaxation, with a search for lower states, in our DFT code, 9 runs (48 atoms): 82 to 1,722 s each on 8 vCPUs (AMD EPYC, Intel Xeon).", "DD-RSH-CAM band edges of the host in our DFT code (8 atoms): 8 s on 16 vCPUs (AMD EPYC).", "DD-RSH-CAM relaxation of the host's own cell in our DFT code (8 atoms): 57 s on 8 vCPUs (Intel Xeon).", "DD-RSH-CAM band edges of the host in our DFT code (8 atoms): 63 s on 8 vCPUs (Intel Xeon).", "HSE06 single point of a reference in our DFT code, 2 runs (1 atoms): 13 to 15 s each on 8 vCPUs (AMD EPYC).", "r²SCAN+rVV10 single point, with a search for lower states, in our DFT code, 4 runs (48 atoms): 31 to 142 s each on 8 vCPUs (AMD EPYC, Intel Xeon).", "r²SCAN+rVV10 single point of a reference in our DFT code, 2 runs (1 atoms): 3 to 4 s each on 8 vCPUs (AMD EPYC).", "G₀W₀ of the host in our DFT code (8 atoms): 101 s on 16 vCPUs (Intel Xeon).", "G₀W₀ of a doped supercell in our DFT code (48 atoms): 118 s on 16 vCPUs (Intel Xeon)."]}